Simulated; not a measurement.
{"material": "amorphous Si₇₁N₁₈H₁₁ at 2.318 g/cm³", "family": "covalent amorphous films", "design": {"base": "Si", "second": "H", "second_percent": 11, "third": "N", "third_percent": 18, "fourth": null, "fourth_percent": 0, "packing": 95}, "nominal_atomic_percent": {"H": 11.0, "N": 18.0, "Si": 71.0}, "method": "One cell of this glass, which learned potentials quenched from the melt and DFT then relaxed. One cell's values scatter about the glass's. Springs hindered gas molecules from forming while it was hot, and where there is Si they also hinder any O from bonding to C or H. The density is an input. So fast a quench leaves far more dangling bonds than a real film has, and the composition may really crystallise or unmix. VASP then calculated the cells in r²SCAN+rVV10 at one k-point, without spin. A cell counts as relaxed if no force is over 0.15 eV/Å. A learned potential proposes how the ions follow a strain or a field, and directions in which it slides are pinned. That can leave one cell's modulus a fifth too high. The moduli are Voigt's averages, an upper bound. Neighbours are counted within 0.4 Å of the sum of their covalent radii but not across four-membered rings, and their means are over the atoms other than hydrogen. The mean bond length averages each kind of bond's median, and leaves out bonds to hydrogen. The formation energy is from the elements' crystals and molecules, whose runs had their own cutoff and k-meshes, with no correction. The electrons' responses are plain r²SCAN's. The spectrum is of independent electrons on a finer mesh, with the empty bands raised by HSE06's shift. The index is at 633 nm, from ε∞ in a finite field, with that spectrum's dispersion. A defect's absorption can pull a cell's index below √ε∞.", "check_against_measurements": {"summary": "Against measurements on deposited films, at their measured densities, this method's mean error, and its root-mean-square error in a change, were: Young's modulus 15% high and 31% (9 cases, and 4 with no value); index 31% high and 76% (10 cases, and 7 with no value); dielectric constant κ 4% low and 23% (13 cases, and 1 with no value). Over amorphous materials of all sorts, they were 1% high and 2% for 50 bond lengths, and 1% high and 13% for 53 coordination numbers. The index did no better than predicting no change. No formation energy or thermal conductivity was compared.", "properties": {"Young's modulus": {"bar": "missed, with an error in a change of 31%, against a bar of 22% and 143% for predicting no change", "least_change_taken_as_resolved": "37%"}, "dielectric constant κ": {"bar": "missed, with an error in a change of 23%, against a bar of 15% and 40% for predicting no change", "least_change_taken_as_resolved": "27%"}, "mean bond length": {"bar": "missed, with an error in a change of 2.7% among films, against a bar of 2% and 22% for predicting no change", "least_change_taken_as_resolved": "4%"}, "mean coordination number": {"bar": "missed, with an error in a change of 13% (15% among films), against a bar of 10% and 69% for predicting no change", "least_change_taken_as_resolved": "17%"}}, "failed": {"refractive index": "an error in a change of 76%, against a bar of 3.5% and 18% for predicting no change"}}, "atoms_in_the_cell": {"H": 12, "N": 20, "Si": 78}, "density_g_per_cm3": 2.318, "youngs_modulus_gpa": 120.757, "mean_coordination": 3.786, "mean_bond_length_angstrom": 2.169, "formation_energy_ev_per_atom": -0.111, "pressure_gpa": -1.511, "bulk_modulus_gpa": 73.185, "shear_modulus_gpa": 49.289, "failures": [], "structure_from_the_learned_potential": {"cubic_cell_side_angstrom": 12.116, "positions_angstrom": {"H": [[5.935, 3.915, 1.982], [0.427, 0.769, 0.993], [4.659, 1.571, 11.956], [2.177, 11.759, 0.222], [3.73, 7.484, 3.138], [1.769, 5.159, 10.182], [5.832, 11.634, 10.234], [2.21, 11.597, 2.592], [1.465, 1.208, 10.708], [7.619, 2.322, 3.271], [1.684, 10.547, 4.898], [11.368, 11.41, 5.75]], "N": [[4.603, 11.434, 1.661], [10.429, 3.72, 7.946], [3.663, 1.764, 11.974], [7.294, 1.192, 9.07], [3.496, 4.34, 1.297], [1.43, 3.137, 0.971], [7.668, 6.818, 1.527], [3.31, 11.631, 10.023], [8.482, 4.339, 0.476], [2.825, 1.583, 8.282], [10.172, 1.883, 5.789], [5.799, 5.611, 0.058], [7.803, 3.229, 7.226], [2.972, 10.965, 7.188], [7.755, 3.831, 9.991], [6.048, 9.525, 0.723], [8.186, 6.483, 10.855], [3.937, 11.656, 4.473], [5.315, 3.229, 8.653], [3.479, 1.785, 2.685]], "Si": [[9.521, 11.41, 11.99], [0.48, 9.726, 0.35], [10.857, 2.291, 10.905], [12.112, 2.183, 0.834], [7.812, 0.9, 0.357], [7.014, 2.865, 8.77], [9.201, 9.163, 0.374], [8.647, 1.647, 2.42], [5.384, 8.366, 7.181], [1.391, 8.425, 5.917], [0.26, 9.574, 10.104], [2.552, 11.551, 5.554], [1.174, 5.675, 3.398], [3.558, 0.045, 2.833], [4.189, 9.957, 0.821], [1.641, 2.672, 7.544], [7.924, 5.525, 9.421], [6.088, 7.308, 5.087], [7.528, 5.772, 0.169], [9.44, 11.817, 3.314], [2.317, 8.456, 9.751], [8.689, 6.266, 2.851], [11.808, 3.32, 8.975], [5.773, 6.544, 8.814], [9.792, 9.117, 6.965], [6.253, 10.672, 7.085], [9.814, 5.377, 7.958], [8.363, 8.204, 10.563], [7.379, 8.861, 3.94], [6.004, 8.956, 11.0], [9.948, 0.173, 5.485], [1.761, 4.892, 1.155], [4.605, 6.336, 3.547], [10.339, 8.572, 9.182], [3.824, 10.036, 10.592], [3.086, 2.664, 1.221], [2.666, 0.553, 11.272], [11.583, 6.681, 8.624], [9.421, 2.51, 7.241], [11.851, 10.085, 6.734], [3.044, 4.862, 4.545], [10.541, 0.149, 10.078], [1.433, 1.635, 5.421], [11.447, 2.655, 4.808], [5.569, 11.894, 5.142], [4.523, 1.806, 7.992], [0.869, 6.264, 6.763], [5.046, 5.027, 1.547], [1.291, 8.036, 3.514], [2.347, 8.651, 1.386], [7.224, 11.132, 3.62], [9.889, 4.723, 1.523], [10.649, 2.782, 2.537], [3.079, 9.147, 7.411], [9.636, 5.933, 5.678], [7.555, 5.463, 4.766], [5.913, 0.13, 8.88], [4.994, 6.775, 11.121], [6.339, 11.316, 1.445], [10.852, 10.688, 1.778], [2.468, 12.007, 8.53], [7.37, 8.535, 1.648], [2.714, 4.747, 6.903], [11.199, 8.636, 3.008], [11.177, 7.897, 0.777], [11.737, 5.018, 5.088], [8.561, 3.1, 11.365], [8.877, 0.642, 8.558], [2.699, 6.973, 11.723], [6.592, 3.801, 6.073], [0.278, 5.241, 10.175], [9.506, 7.985, 4.502], [5.151, 2.017, 5.666], [8.582, 11.081, 6.985], [0.197, 11.418, 8.701], [4.988, 4.685, 7.651], [3.31, 2.567, 4.28], [11.715, 5.654, 0.275]]}}, "structure_relaxed_by_dft": {"cubic_cell_side_angstrom": 12.116, "positions_angstrom": {"H": [[5.979, 3.913, 2.006], [0.435, 0.789, 0.97], [4.669, 1.557, 11.984], [2.171, 11.756, 0.249], [3.76, 7.46, 3.071], [1.794, 5.194, 10.22], [5.781, 11.601, 10.224], [2.212, 11.58, 2.567], [1.455, 1.221, 10.73], [7.618, 2.349, 3.24], [1.631, 10.574, 4.914], [11.323, 11.39, 5.781]], "N": [[4.641, 11.452, 1.666], [10.416, 3.758, 7.943], [3.672, 1.762, 11.977], [7.24, 1.184, 9.072], [3.514, 4.352, 1.287], [1.44, 3.167, 0.956], [7.698, 6.816, 1.483], [3.283, 11.609, 10.05], [8.501, 4.324, 0.438], [2.806, 1.562, 8.289], [10.17, 1.874, 5.845], [5.811, 5.585, 0.05], [7.765, 3.225, 7.228], [2.947, 10.952, 7.202], [7.751, 3.816, 9.966], [6.09, 9.542, 0.724], [8.186, 6.45, 10.81], [3.934, 11.621, 4.467], [5.276, 3.213, 8.64], [3.472, 1.786, 2.678]], "Si": [[9.605, 11.348, 12.054], [0.585, 9.812, 0.407], [10.877, 2.31, 10.902], [0.009, 2.212, 0.826], [7.891, 0.873, 0.35], [6.974, 2.855, 8.771], [9.207, 9.118, 0.314], [8.678, 1.693, 2.413], [5.381, 8.34, 7.174], [1.34, 8.448, 5.903], [0.269, 9.612, 10.196], [2.54, 11.556, 5.561], [1.193, 5.679, 3.383], [3.556, 0.039, 2.821], [4.228, 9.956, 0.86], [1.62, 2.664, 7.545], [7.917, 5.505, 9.378], [6.092, 7.296, 5.076], [7.54, 5.757, 0.139], [9.474, 11.887, 3.354], [2.308, 8.467, 9.764], [8.696, 6.208, 2.807], [11.8, 3.34, 8.962], [5.753, 6.52, 8.798], [9.684, 9.081, 7.056], [6.225, 10.669, 7.086], [9.803, 5.422, 7.929], [8.339, 8.178, 10.543], [7.406, 8.828, 3.938], [6.028, 8.949, 10.996], [9.854, 0.179, 5.542], [1.762, 4.939, 1.14], [4.615, 6.319, 3.538], [10.36, 8.612, 9.244], [3.841, 10.021, 10.626], [3.091, 2.685, 1.21], [2.658, 0.555, 11.295], [11.573, 6.702, 8.639], [9.392, 2.538, 7.279], [11.747, 10.071, 6.786], [3.044, 4.862, 4.552], [10.547, 0.158, 10.117], [1.421, 1.633, 5.428], [11.437, 2.642, 4.825], [5.572, 11.895, 5.13], [4.498, 1.79, 7.967], [0.824, 6.283, 6.758], [5.072, 5.007, 1.548], [1.282, 8.048, 3.514], [2.4, 8.651, 1.415], [7.274, 11.094, 3.624], [9.912, 4.728, 1.47], [10.679, 2.817, 2.545], [3.045, 9.116, 7.402], [9.638, 5.941, 5.648], [7.556, 5.439, 4.744], [5.872, 0.114, 8.876], [5.018, 6.77, 11.117], [6.378, 11.335, 1.442], [10.966, 10.758, 1.859], [2.443, 11.987, 8.549], [7.407, 8.537, 1.635], [2.676, 4.749, 6.905], [11.205, 8.638, 2.938], [11.229, 7.967, 0.716], [11.739, 5.011, 5.052], [8.576, 3.083, 11.335], [8.855, 0.669, 8.61], [2.733, 6.967, 11.751], [6.562, 3.807, 6.06], [0.291, 5.238, 10.163], [9.524, 7.873, 4.34], [5.129, 2.02, 5.639], [8.554, 11.09, 7.08], [0.17, 11.417, 8.715], [4.935, 4.677, 7.651], [3.283, 2.568, 4.264], [11.72, 5.7, 0.246]]}}, "run_times": ["melt and quenches on learned NEPs in LAMMPS, and an anneal on PET-MAD-S 1.6, 6 runs (105 to 110 atoms): 2,527 to 6,731 s each on 4 vCPUs (AMD EPYC, Intel Xeon).", "r²SCAN+rVV10 relaxation in VASP, 6 runs (105 to 110 atoms): 352 to 1,519 s each on 16 vCPUs (AMD EPYC, Intel Xeon).", "r²SCAN response to a field in VASP, 3 runs (105 to 110 atoms): 828 to 2,725 s each on 16 vCPUs (AMD EPYC, Intel Xeon).", "r²SCAN+rVV10 force constants in VASP, 3 runs (105 to 110 atoms): 599 to 1,226 s each on 16 vCPUs (AMD EPYC, Intel Xeon).", "r²SCAN+rVV10 elastic constants in VASP, 6 runs (105 to 110 atoms): 981 to 1,305 s each on 16 vCPUs (AMD EPYC, Intel Xeon).", "HSE06 levels in VASP, 4 runs (105 to 110 atoms): 115 to 162 s each on 16 vCPUs (AMD EPYC, Intel Xeon).", "r²SCAN optical spectrum in VASP, 4 runs (105 to 110 atoms): 547 to 886 s each on 16 vCPUs (AMD EPYC, Intel Xeon).", "r²SCAN response to a field in VASP, with no result: 92 s on 16 vCPUs (AMD EPYC)."]}